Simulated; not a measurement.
{"material": "amorphous As₂₂Si₁₆Se₆₂", "nominal_atomic_percent": {"As": 22.0, "Se": 62.0, "Si": 16.0}, "how_its_cells_were_made": "A learned potential (a NEP) cooled 6 melts of about 100 atoms (starting temperature 1200 K) at 0.7 K/ps, under 0.3 GPa, and another, PET-MAD, annealed them. VASP, in r²SCAN+rVV10 without spin, then relaxed each glass's atoms and volume at 0 K. The melts were cooled under a load, which was chosen to bring six trial glasses near their measured densities. So fast a quench leaves more disorder than a real glass has, and the composition may really crystallise or unmix.", "cell": "Number 4 of 6. One cell's values scatter about the glass's.", "atoms_in_the_cell": {"As": 22, "Se": 62, "Si": 16}, "structure": {"method": "A learned potential's quench, last relaxed in r²SCAN+rVV10 by our DFT code.", "cubic_cell_side_angstrom": 14.547, "positions_angstrom": {"As": [[1.86, 12.75, 8.75], [14.21, 6.07, 4.23], [9.4, 11.58, 4.38], [1.78, 8.94, 3.07], [10.0, 7.4, 0.41], [1.58, 0.22, 2.47], [13.29, 13.41, 10.57], [6.21, 8.43, 4.91], [12.19, 1.15, 2.33], [12.06, 2.72, 4.28], [7.65, 1.89, 10.88], [10.05, 0.32, 5.49], [14.26, 11.59, 13.43], [1.49, 8.06, 10.13], [1.13, 8.36, 6.52], [0.1, 0.4, 13.5], [6.77, 2.26, 14.37], [13.13, 6.17, 14.36], [0.12, 12.7, 5.98], [8.11, 10.55, 0.92], [2.51, 12.57, 5.08], [3.66, 2.82, 9.66]], "Se": [[6.37, 10.73, 5.69], [11.19, 6.67, 13.0], [3.88, 7.17, 0.44], [4.46, 3.91, 4.29], [2.83, 9.44, 5.21], [3.23, 13.77, 0.97], [3.65, 12.55, 7.16], [7.77, 13.23, 3.58], [0.3, 11.12, 7.8], [6.1, 7.6, 7.17], [2.89, 8.35, 8.28], [11.38, 13.68, 9.11], [14.48, 2.9, 4.32], [4.61, 1.68, 13.27], [9.25, 5.9, 7.75], [6.36, 3.92, 7.64], [12.5, 11.48, 11.79], [3.37, 7.78, 11.54], [13.52, 13.34, 0.4], [5.73, 12.94, 12.11], [2.78, 2.85, 7.39], [10.12, 9.74, 14.45], [5.77, 10.38, 9.53], [2.22, 4.68, 13.28], [9.34, 0.54, 12.02], [0.8, 5.67, 2.09], [6.69, 9.37, 13.83], [5.87, 0.9, 6.02], [9.08, 11.38, 11.16], [6.36, 4.22, 1.16], [13.02, 2.92, 0.83], [4.35, 0.55, 9.66], [0.92, 11.08, 2.3], [12.37, 0.86, 5.78], [11.67, 7.72, 6.02], [14.14, 8.51, 3.97], [12.84, 0.77, 11.95], [9.37, 1.7, 7.4], [8.18, 3.35, 4.31], [0.2, 7.97, 13.51], [0.54, 14.43, 7.6], [12.4, 7.36, 9.59], [1.48, 2.17, 10.64], [7.67, 13.69, 8.96], [12.61, 4.28, 7.87], [11.07, 12.38, 2.77], [1.43, 6.01, 5.86], [10.18, 12.66, 6.38], [9.93, 1.21, 1.47], [3.08, 10.64, 13.69], [1.21, 5.54, 9.58], [12.04, 7.19, 1.68], [7.52, 3.67, 12.41], [2.63, 0.4, 4.61], [8.5, 7.78, 4.4], [1.23, 13.14, 12.32], [4.63, 10.44, 2.25], [2.26, 2.38, 1.58], [5.94, 0.89, 2.3], [13.22, 4.33, 11.71], [8.5, 12.75, 14.51], [9.17, 9.62, 7.85]], "Si": [[7.53, 2.44, 6.3], [9.33, 13.57, 1.93], [4.62, 9.36, 0.23], [4.78, 2.9, 6.31], [11.48, 6.27, 7.77], [9.5, 13.51, 10.38], [2.24, 7.0, 13.39], [6.89, 9.69, 7.67], [2.87, 11.58, 1.22], [5.66, 0.64, 11.56], [6.23, 2.93, 3.08], [7.03, 12.08, 10.43], [9.41, 7.8, 6.46], [0.32, 3.42, 2.12], [0.94, 4.18, 11.49], [13.41, 5.36, 9.69]]}}, "density": {"method": "The volume that VASP's r²SCAN+rVV10 gave after the learned potential's quench.", "known_error": "It was about 4% under the measured density in 32 chalcogenide glasses and films.", "g_per_cm3": 3.77}, "thermal_conductivity": {"method": "Calculated by the harmonic theory of Allen and Feldman, in r²SCAN+rVV10 without spin, by our plane-wave PAW DFT code. That relaxed the cell's atoms again at its volume, to 0.003 eV/Å, and found its force constants by perturbation theory, at 300 eV and Γ. They were interpolated to 4×4×4 wavevectors, with the long-ranged forces of the Born charges. A mode's diffusivity sums its couplings to the others by the heat flux, and we gave that sum's delta function a Gaussian's standard deviation of 0.44 meV, which is four spacings of the lower half of the modes. The modes have Bose–Einstein statistics, and the structure is frozen at every temperature. Anharmonicity, the long free paths of sound waves, any electrons' heat and a film's interfaces are left out.", "known_error": "It usually reads low, and it failed its check on changes. For about 35 chalcogenide glasses and films at room temperature, it gave a median of about 0.75 of the measured value, and 0.6 to 1.15 for eight in ten. Most bulk selenides read about 0.7, as did Ge₂Sb₂Te₅, the best-measured film, while one laboratory's films and two Te-rich glasses mostly read high. It followed the changes among bulk Ge–Ga–Se glasses, but among like tellurides it did worse than assuming none. Other temperatures are unchecked, and many such glasses soften or crystallise below 600 K.", "at_300_k_w_per_m_k": 0.127, "along_x_y_and_z_at_300_k_w_per_m_k": [0.127, 0.117, 0.136], "by_temperature_w_per_m_k": {"100 K": 0.112, "150 K": 0.12, "200 K": 0.123, "250 K": 0.125, "300 K": 0.127, "400 K": 0.128, "500 K": 0.129, "600 K": 0.129}}, "dielectric_response": {"method": "Perturbation theory in r²SCAN+rVV10 by our DFT code, on one shifted k-point, with the ions' part from the harmonic modes at Γ. One soft mode can dominate that part in a cell.", "known_error": "These weren't checked against measurements, and defect levels in a quenched cell's gap can inflate them. In 99 chalcogenide cells the electronic constant was a median 6% above that of a method in VASP, and the static one 9%.", "electronic_dielectric_constant": 5.82, "static_dielectric_constant": 8.11, "mean_born_charges_e": {"As": 1.55, "Se": -1.13, "Si": 2.26}}, "run_times": ["r²SCAN+rVV10 relaxation, perturbation theory with a field and Allen–Feldman sums in our DFT code (100 atoms): 933 s on 16 vCPUs (AMD EPYC)."]}